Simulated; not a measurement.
{"material": "amorphous In₇₈Ga₁₃Hf₉ oxide", "nominal_atomic_percent": {"Ga": 5.11, "Hf": 3.54, "In": 30.65, "O": 60.71}, "how_its_cells_were_made": "The learned potential PET-MAD-S 1.6 cooled 6 melts of about 100 atoms (starting temperature 3000 to 3400 K) at 66 to 680 K/ps, with its pressure corrected to DFT's, to 45% of their starting temperature, and then to 300 K in a few ps. VASP, in r²SCAN+rVV10 without spin, then relaxed each glass's atoms and volume at 0 K. Springs kept the hot anions from pairing. So fast a quench leaves more disorder than a real glass has, and the composition may really crystallise or unmix.", "cell": "Number 3 of 6. One cell's values scatter about the glass's.", "atoms_in_the_cell": {"Ga": 5, "Hf": 4, "In": 31, "O": 62}, "structure": {"method": "A learned potential's quench, last relaxed in r²SCAN+rVV10 by our DFT code.", "cubic_cell_side_angstrom": 10.943, "positions_angstrom": {"Ga": [[9.67, 6.5, 1.81], [4.56, 5.45, 6.2], [6.63, 10.79, 8.42], [8.62, 10.31, 6.08], [9.61, 9.29, 1.67]], "Hf": [[1.16, 7.35, 8.31], [4.74, 10.86, 4.6], [0.28, 4.9, 10.68], [2.06, 2.55, 3.94]], "In": [[3.28, 5.11, 9.6], [5.25, 2.13, 10.07], [4.3, 8.69, 2.22], [7.21, 8.88, 3.8], [8.99, 7.58, 9.83], [6.9, 10.55, 0.92], [8.75, 2.78, 9.41], [6.27, 6.47, 1.07], [1.33, 4.84, 6.17], [3.97, 2.24, 7.14], [9.76, 3.97, 4.17], [10.07, 10.57, 9.4], [1.71, 8.22, 0.53], [6.35, 7.82, 6.75], [2.61, 0.79, 1.26], [9.23, 5.44, 7.2], [2.08, 5.76, 3.03], [4.72, 8.12, 9.61], [7.93, 3.53, 1.39], [10.46, 1.44, 1.26], [6.97, 2.65, 6.23], [0.88, 10.15, 4.03], [6.32, 5.07, 8.82], [10.11, 7.63, 5.0], [2.97, 8.04, 5.19], [7.75, 1.25, 3.71], [10.82, 1.76, 6.53], [7.11, 5.48, 3.94], [4.99, 2.79, 2.63], [2.65, 10.32, 7.88], [1.4, 1.94, 9.3]], "O": [[2.99, 9.76, 0.98], [3.31, 1.19, 8.9], [9.16, 7.91, 2.98], [7.84, 3.92, 7.78], [5.08, 3.72, 6.23], [2.18, 2.89, 6.17], [5.6, 10.17, 2.75], [0.9, 4.35, 4.08], [1.1, 7.63, 4.02], [5.66, 9.24, 8.15], [5.05, 6.07, 10.36], [4.09, 2.16, 0.79], [3.73, 0.29, 6.31], [8.26, 10.36, 2.54], [5.7, 8.52, 0.48], [0.07, 10.41, 2.13], [6.18, 7.28, 2.98], [3.08, 7.08, 1.8], [2.71, 8.68, 9.35], [4.59, 3.7, 8.86], [7.7, 6.73, 8.3], [8.82, 1.29, 5.87], [6.97, 3.52, 10.35], [10.65, 8.6, 8.99], [8.39, 10.41, 7.97], [0.38, 5.55, 1.61], [8.28, 6.38, 0.45], [6.09, 1.49, 7.76], [9.03, 1.04, 10.56], [1.71, 6.49, 10.24], [8.81, 5.07, 2.62], [7.7, 3.48, 4.5], [5.72, 1.76, 4.47], [2.97, 9.69, 3.9], [10.59, 2.69, 8.5], [6.08, 0.25, 10.13], [9.33, 2.33, 2.76], [6.98, 10.62, 5.04], [4.99, 8.78, 5.27], [6.78, 1.75, 1.8], [1.28, 2.18, 2.11], [0.07, 6.62, 6.69], [3.49, 1.2, 3.38], [1.98, 8.6, 6.89], [10.27, 5.85, 9.16], [3.36, 4.01, 3.22], [9.77, 3.58, 0.21], [6.14, 6.1, 5.59], [8.09, 8.43, 5.75], [1.82, 3.73, 10.29], [0.74, 1.18, 4.71], [0.69, 0.31, 7.93], [8.95, 5.87, 5.12], [10.37, 3.83, 6.2], [3.06, 5.95, 5.23], [8.61, 9.4, 0.0], [6.18, 4.58, 2.14], [0.87, 0.58, 10.76], [4.86, 6.45, 7.81], [10.27, 9.71, 5.34], [2.18, 5.57, 7.9], [10.62, 7.91, 0.78]]}}, "density": {"method": "The volume that VASP's r²SCAN+rVV10 gave after the learned potential's quench.", "known_error": "It was 4% from the measured density (root mean square) in 45 oxide glasses and dense films.", "g_per_cm3": 7.11}, "thermal_conductivity": {"method": "Calculated by the harmonic theory of Allen and Feldman, in r²SCAN+rVV10 without spin, by our plane-wave PAW DFT code. That relaxed the cell's atoms again at its volume, to 0.003 eV/Å, and found its force constants by perturbation theory, at 500 eV and Γ. They were interpolated to 4×4×4 wavevectors, with the long-ranged forces of the Born charges. A mode's diffusivity sums its couplings to the others by the heat flux, and we gave that sum's delta function a Gaussian's standard deviation of 1 meV, which is four spacings of the lower half of the modes. The modes have Bose–Einstein statistics, and the structure is frozen at every temperature. Anharmonicity, the long free paths of sound waves, any electrons' heat and a film's interfaces are left out.", "known_error": "It usually reads low, and it failed its check on films. For about 55 bulk oxide glasses at room temperature, it gave a median 0.8 of the measured value, and 0.65 to 1.1 for eight in ten. About a quarter of those were measured as diffusivities, which we multiplied by our own heat capacities. For 19 oxide and nitride films the median was 0.8 too, but that range was 0.5 to 1.6, and it predicted the changes between one laboratory's films no better than assuming none. In–Zn and In–Ga–Zn oxides read 0.45 to 0.75, and no oxide of Hf or Zr could be checked. Other temperatures are nearly unchecked, and the cold values can be much lower still, as Si₃N₄'s was at 100 K.", "at_300_k_w_per_m_k": 0.802, "along_x_y_and_z_at_300_k_w_per_m_k": [0.793, 0.821, 0.793], "by_temperature_w_per_m_k": {"100 K": 0.438, "150 K": 0.583, "200 K": 0.685, "250 K": 0.754, "300 K": 0.802, "400 K": 0.86, "500 K": 0.89, "600 K": 0.908}}, "dielectric_response": {"method": "Perturbation theory in r²SCAN+rVV10 by our DFT code, on a shifted 2×2×2 mesh, with the ions' part from the harmonic modes at Γ. One soft mode can dominate that part in a cell.", "known_error": "These weren't themselves checked against measurements. In 356 oxide cells both constants were a median 2% above those of a method in VASP, whose static constant erred by about 25% against measured oxides. That one was 1.6 to 1.8 times too high for five of nine films with much La or Zr, and only 0.4 to 0.6 of the four highest measured constants, those of Nb₂O₅, SrTa₂O₆, LaLuO₃ and a bismuth borate.", "electronic_dielectric_constant": 4.43, "static_dielectric_constant": 15.7, "mean_born_charges_e": {"Ga": 2.96, "Hf": 4.85, "In": 3.31, "O": -2.21}}, "notes_on_the_results": {"remarks": ["2 of the 6 melts showed Bragg peaks at first, and ended amorphous only when cooled again, faster."]}, "run_times": ["r²SCAN+rVV10 relaxation, perturbation theory with a field and Allen–Feldman sums in our DFT code (102 atoms): 810 s on 16 vCPUs (AMD EPYC)."]}